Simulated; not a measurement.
{"formula": "TiSnO3", "space_group": "I4/m", "property": "point defect", "of": {"defect": "O vacancy", "site": ["O", "8h", 0.0541, 0.7581, 0]}, "method": {"name": "r²SCAN+rVV10 supercell at one k-point, searched from several starting structures in PBEsol, corrected for its size, and set against HSE06's band edges", "program": "VASP 6.6.1, with our DFT code for the band edges and the permittivity, and pydefect 0.10.1 for the correction", "known_error": "Seven anion vacancies' levels were 0.6 eV from measured ones on average; formation energies were 0.5 eV off for Schottky and Frenkel pairs, nearly all in halides, and a like calculation of neutral oxygen vacancies was 0.8 eV off."}, "notes": ["The remaining notes are on the crystal's structure and ground state.", "The gap in r²SCAN+rVV10 is typically 20 to 30% too narrow, by our tests."], "caution": "Some of these results are doubtful; see the notes after them.", "structure": {"cell": {"a": 12.272, "c": 3.739}, "sites": [["Ti", "8h", 0.0366, 0.3563, 0], ["Sn", "8h", 0.3261, 0.3611, 0], ["O", "8h", 0.0541, 0.7581, 0], ["O", "8h", 0.1055, 0.5233, 0], ["O", "8h", 0.1697, 0.2898, 0]], "relaxed_in": "r²SCAN+rVV10", "starting_structure": "a guess, made by putting other elements into another crystal's structure, and relaxing or resizing it with learned potentials"}, "values": {"host_band_gap_eV": 2.16, "stable_charges": [2, 1, 0], "further_charges_may_be_stable": true, "transition_levels": [{"charges": "+2/+1", "above_valence_band_eV": 1.6, "below_conduction_band_eV": 0.56}, {"charges": "+1/0", "above_valence_band_eV": 1.81, "below_conduction_band_eV": 0.34}], "formation_energy_with_fermi_level_at_valence_band_top_eV": {"+2": -1.26, "+1": 0.34, "0": 2.15}, "formation_energy_with_fermi_level_in_mid_gap_eV": 0.89, "growth_for_these_energies": {"favours_the_defect": "most", "chemical_potentials_from_elements_at_0_K_eV": {"O": -2.93}, "in_equilibrium_with": ["the phases into which the crystal would decompose, in its place", "elemental Sn", "solid SnO₂ from the Materials Project"]}, "unpaired_electrons": {"+2": 0, "+1": 1, "0": 0}, "capture_of_a_carrier": {"charge_before": 1, "captures": "hole", "zero_phonon_line_eV": 1.6, "relaxation_energy_eV": 0.75, "mean_phonon_energy_meV": 67, "huang_rhys_factor": 11.2, "classical_barrier_to_nonradiative_capture_eV": 0.24, "emission_peak_if_radiative_eV": 0.85, "emission_width_at_300_K_eV": 0.57}}, "ground_state": {"method": "r²SCAN+rVV10", "program": "our DFT code", "energy_above_hull_meV_per_atom": 55, "magnetic_order": "none"}, "notes_on_the_results": {"notes": ["By its imaginary polar vibration the perfect crystal would distort at 0 K, and these numbers are for the undistorted form.", "Charges from +2 to 0 were calculated, in a supercell of 60 atoms whose images lie 10.3 Å apart. There, at one mean-value k-point, away from Γ, VASP relaxed seven defect structures with PBEsol, and then, with r²SCAN+rVV10, the best at each charge that the defect held. A relaxation stops, often at its first step in the second functional, once it is predicted to gain under 4 meV more in the first or 8 meV in the second, and that gain is counted. One that runs out of steps may have up to 50 meV left. The size correction (after Kumagai and Oba) uses a static permittivity taken as 28 to over 200 by axis. In our DFT code's perturbation theory with r²SCAN a polar vibration is imaginary, at 48i cm⁻¹, so the crystal has no static permittivity of its own, and that vibration is taken as real and very soft. Of three sites it is on the one that is lowest at a charge of +2, by 0.42 and 1.58 eV in PBEsol. Its other charges were started only there, and on another site its levels may differ.", "Aligned by the mean electrostatic potential, HSE06's valence-band top lies 0.27 eV below r²SCAN+rVV10's, and its conduction-band bottom 0.49 eV above r²SCAN+rVV10's, whose gap is 1.40 eV with the supercell's settings. These values leave out spin–orbit coupling, which hardly changes the ground state's gap. Unless it is said below, a deep level stays put while those edges move, so its depth changes by that edge's shift.", "At a charge of +2, its nearest Ti (at first 1.79 Å away) moves about 0.35 Å outwards. At a charge of +1, with one unpaired electron and 68% of the atoms' spin on one Ti, its nearest Ti (at first 1.79 Å away) moves about 0.25 Å outwards. At a charge of 0, its nearest Ti (at first 1.79 Å away) moves about 0.1 Å outwards.", "These energies put the crystal 55 meV per atom above its competing phases of other formulas, so it is taken as level with them, which narrows the chemical potentials' range or fixes them.", "At a charge of +1 the defect can capture a hole from the valence-band top, which frees 1.60 eV. The atoms then move, by 1.9 amu^½ Å in mass-weighted distance, and give 0.75 eV to phonons, so the emission peaks at 0.85 eV. Of that relaxation, 0.33 eV is the correction for the cell's size, mostly for the ions' polarisation beyond it. The motion and its forces are only those within the cell. By the forces that set off that motion, the phonons' mean energy is 67 meV, and so the Huang–Rhys factor is 11. That makes the band 0.53 eV wide at half its height in the cold, and 0.57 eV at 300 K. The two states' parabolas cross 0.24 eV up, which is the classical barrier to capture without light. Any error in HSE06's gap passes into these energies. Stiff modes rule the phonons' mean energy, so the Huang–Rhys factor is a lower bound. In our tests in GaN, this method's emission peaks were 0.15 to 0.9 eV too low.", "No run was made at a negative charge, since the search stops where PBEsol shows no level of the defect's own for more electrons, so such a state isn't ruled out.", "O₂ is taken as no richer than at 1000 K and 1 bar, and all else is at 0 K. With the Fermi level less than 0.63 eV above the valence-band top its energy is below zero, so it would form until it had pushed the Fermi level back. No growth is in equilibrium with so unstable a crystal. Its own atoms' chemical potentials are on average 0.06 eV higher than those that are used, and one element's may be many times that, which would shift the formation energies, but not the levels.", "The charge +1 is stable by only 0.11 eV, which is within this method's error, so it may not be stable at all.", "The remaining notes are on the crystal's structure and ground state.", "Another structure of this formula, one from the Materials Project in space group R-3, lies 28 meV per atom below the crystal."]}, "run_times": {"this_property": ["Our DFT code, r²SCAN single point, 2 runs (20 atoms): 15 s (48 k-points) and 26 s (135 k-points) on 4 vCPUs (AMD EPYC).", "Our DFT code, r²SCAN single point with band energies (20 atoms, 48 k-points, bands at 36 k-points): 6 s on 16 vCPUs (AMD EPYC).", "Our DFT code, r²SCAN single point with band energies (20 atoms, 48 k-points, bands at 8 k-points): 11 s on 4 vCPUs (AMD EPYC).", "Our DFT code, HSE06 single point with band energies (20 atoms, 81 k-points, bands at 3 k-points): 2.7 min on 16 vCPUs (AMD EPYC).", "Our DFT code, r²SCAN single point with band energies (20 atoms, 81 k-points, bands at 4 k-points): 14 s on 4 vCPUs (AMD EPYC).", "Our DFT code, r²SCAN DFPT Γ-point phonons, permittivity and Born charges with their ground state (20 atoms, 81 k-points, further k-points of its own for the field's response): 72 s on 16 vCPUs (AMD EPYC).", "pydefect, finite-size charge corrections, 13 runs: 2 to 4 s each on 4 vCPUs, summing to 33 s.", "Its runs, timed or not, include those on the perfect crystal, and any on an element, but not those behind its hull of competing phases."]}}